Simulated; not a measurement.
{"formula": "Ba6RhSe2Br3", "space_group": "C2/m", "property": "plasma frequency and Fermi velocity", "method": {"name": "r²SCAN+rVV10", "program": "The DFT code and BoltzTraP2 26.3.1", "known_error": "In our tests on 28 metals, its plasma frequencies missed the measured ones by 13% in the median and were mostly too high, most of all in the magnets Fe and FeSn, at 1.7 and 2.6 times the measured."}, "notes": ["BoltzTraP2 interpolated the bands from 2846 irreducible k-points. The sums over the Fermi surface are at 300 K, without spin–orbit coupling. The plasma frequency is Drude's, unscreened. All electrons are taken to have one mean free path λ, which isn't calculated. Correlations that make electrons heavier are left out.", "These are the figures of the magnetic order that is given, and can change much with that order.", "The remaining notes are on the crystal's structure and ground state.", "r²SCAN+rVV10 can give a metal moments that are too large, or that the real one lacks, and can choose the wrong order."], "values": {"plasma_frequency_eV": 0.88, "rms_fermi_velocity_1e5_m_per_s": 1.26, "resistivity_times_mean_free_path_1e-16_ohm_m2": 88.9, "lowest_plasma_frequency_eV": 0.75, "highest_plasma_frequency_eV": 1.04, "resistivity_times_mean_free_path_along_best_axis_1e-16_ohm_m2": 67.6, "resistivity_times_mean_free_path_along_worst_axis_1e-16_ohm_m2": 118, "spin_polarisation_of_current_percent": 55}, "structure": {"cell": {"a": 8.158, "b": 13.91, "c": 8.133, "beta": 109.93}, "sites": [["Ba", "4i", 0.2437, 0, 0.7653], ["Ba", "8j", 0.2269, 0.1544, 0.2179], ["Rh", "2a", 0, 0, 0], ["Se", "4g", 0, 0.3338, 0], ["Br", "2d", 0, 0.5, 0.5], ["Br", "4h", 0, 0.1801, 0.5]], "relaxed_in": "r²SCAN+rVV10", "starting_structure": "a calculated one from the Alexandria database"}, "ground_state": {"method": "r²SCAN+rVV10", "program": "dft", "energy_above_hull_meV_per_atom": 18, "magnetic_order": "ferromagnetic"}, "notes_on_the_results": {"notes": ["The plasma frequency is 1.04 eV at 12° from [101], 0.83 at 12° from [10−1] and 0.75 along b, with a root mean square of 0.88.", "The resistivity times λ is 67.6 × 10⁻¹⁶ Ω m² at 6° from [101], 95.0 at 6° from [10−1] and 118 along b, with a harmonic mean of 88.9.", "The mean plasma frequency is 0.78 eV for the majority spin and 0.42 eV for the minority spin, which add in squares. In these sums the two spins have 0.43 and 0.24 states per eV and atom, with root-mean-square velocities of 1.40 and 1.00 × 10⁵ m/s. With one relaxation time, the current's spin polarisation is 55%, in favour of the majority spin."]}, "run_times": {"this_property": ["r²SCAN+rVV10 single point with band energies, 12 runs (12 atoms, 6×6×6 k-mesh, spin-polarised): from 41 s (bands at 60 k-points) to 4.4 min (bands at 948 k-points) on 16 vCPUs, summing to 27 min.", "BoltzTraP2, band interpolation and Boltzmann transport, 5 runs (12 atoms, 10 bands): from 2 s (150 irreducible k-points) to 48 s (2,846 irreducible k-points) on 4 vCPUs (AMD EPYC), summing to 65 s.", "Together these used 7.2 vCPU-hours."]}}